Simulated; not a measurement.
{"step": "Al(acac)(CH3)2* → Al(acac)(CH3)* + CH3*", "abbreviations": {"acac": "acetylacetonate, C5H7O2"}, "face": "RuAl(110)", "about": "Part of a network of reactions for the thermal atomic layer deposition of RuAl on itself. The slab was cut from the crystal at rev-vdW-DF2's lattice (a = 2.993 Å), and is 6.3 Å thick, with its lowest 50% of atoms held and Al and Ru outermost. In rev-vdW-DF2 its surface energy is 42% above that of the lowest face that was tried, (100), at chemical potentials midway between those of the film's equilibria with its two neighbouring solids. In rev-vdW-DF2's tests of this slab with Cl, CO and an adatom, a finer k-mesh than the energies' moved an energy of adsorption by up to 0.007 eV (0.4%), a wider cell (where the site was the same) by 0.01 eV (0.6%), and more held layers by 0.05 eV (2.7%), where the percentages are of those energies' mean size. The clean slab has no moment in rev-vdW-DF2, but r²SCAN+rVV10 has a magnetic state that is 1 meV an atom lower, which isn't used.", "method": "Plane-wave PAW DFT in our DFT code. rev-vdW-DF2 made the structures and vibrations, from starts that learned potentials proposed, and r²SCAN+rVV10, optB88-vdW and RPBE are single points on those structures. optB88-vdW is close kin to rev-vdW-DF2, so their agreement shows little, and RPBE has no dispersion, so it binds large fragments too weakly. A star marks what is adsorbed. Each fragment is alone in its cell on a clean face, where a film that grows is crowded and rough. Energies are electronic, with no zero-point energy unless they say so. The slab is Al56Ru56, with its lowest 56 atoms held, in a cell of 1.77 nm² by 25 Å, with a dipole correction. Its k-mesh is 2×2 shifted for structures and 3×3 shifted for energies, which are extrapolated from a Gaussian smearing of 0.2 eV. Each energy had a search for lower electronic states. rev-vdW-DF2's also tested for a magnet, and the other methods have spin only where it found one. Wavenumbers are with the slab held still, so by the reduced mass the stretch of a bond to one of its atoms is too low, by up to about half where that atom is much the lighter. Reactants and products are each at their lowest found, and apart, from runs that aren't among those timed here. Free molecules and solids were relaxed in rev-vdW-DF2 too, in cells and meshes of their own, and each method has one cutoff for them and the slab. Atoms count as bonded within 1.22 times the sum of their covalent radii plus 0.1 Å, and hollows of different stacking aren't told apart.", "search": "The learned potential PET-MAD began 18 scans and 40 guesses with the bonds half made, and refined the lowest, which it also tried at 24 other places. Another learned potential climbed from 32 copies of the lowest tops. A second search began from a low pose of Al(acac)(CH3)2* that DFT had relaxed. DFT tried 5 of the lowest paths, and a lower one may exist. Moves between sites and conformers are taken to be faster than the step. One calculator jumped between all these structures, which is the likely cause of any warning on its trajectory's energy.", "known_errors": ["Against 15 barriers of small molecules on Ru, Rh, Ir and NiAl, derived from measurements (three are those of functionals that match molecular beams, one of them RPBE), the mean absolute error was 0.41 eV (46% of the mean size) in rev-vdW-DF2, 0.50 (55%) in r²SCAN+rVV10, 0.35 (39%) in optB88-vdW and 0.16 (18%) in RPBE. On average rev-vdW-DF2 put the 7 from the gas 0.56 eV (77%) too low, the 5 splittings on the surface 0.29 eV (31%) too low and the 3 recombinations 0.28 eV (22%) too high. In rev-vdW-DF2, 29 differences between them of over 0.2 eV (0.87 on average) were 58% off, and 86% had the right sign. So rev-vdW-DF2 missed our pass mark (0.2 eV and 25%, with differences under 50% off and 85% right in sign). RPBE met it. Trends between faces are barely tested. No measured case had a halogen, a precursor or a large ligand, or was on Mo or a silicide.", "In all 26 whole reactions that were checked against tabulated enthalpies (of metal halides, carbonyls and RuO₄), all four methods put the way from the gaseous precursor to the film too far uphill, by a mean 1.6 to 1.9 eV a molecule (47% to 57% of the mean size). Their spread doesn't show this error, and how it's shared among the steps is unknown.", "A random 162 steps were searched again on PET-MAD alone, about three times as hard and from another seed. In rev-vdW-DF2 its top was over 0.1 eV lower (about 14% of a typical barrier) in 24, and that much higher in 11. Only 10 of the lower ones were converged saddles that lead to the products, and those were at most 0.5 eV lower.", "As a test of the program alone, VASP made r²SCAN+rVV10 single points on the same structures for 1099 steps of smaller fragments without spin. Its barriers differed from our DFT code's by a mean 0.004 eV (0.6% of their mean size), and by at most 0.03."], "outcome": "The top is a saddle that was converged on DFT's forces, with a negative curvature along its mode. DFT relaxations from its two sides gave the structures before and after it. Those could stop at 0.05 eV/Å, so either may be a shelf and no true minimum.", "top_above_the_reactants_eV": {"rev-vdW-DF2": 0.04, "r²SCAN+rVV10": 0.06, "optB88-vdW": 0.05, "RPBE": 0.05, "range": "0.02 eV, of values near zero (0.02 eV without RPBE)"}, "top_above_the_free_molecule_eV": {"rev-vdW-DF2": -2.37, "r²SCAN+rVV10": -2.61, "optB88-vdW": -2.23, "RPBE": 0.1, "range": "2.71 eV, 148% of their mean size (0.38 eV without RPBE)", "signs": "differ, but only by RPBE's"}, "reaction_energy_eV": {"rev-vdW-DF2": -0.14, "r²SCAN+rVV10": -0.3, "optB88-vdW": -0.02, "RPBE": -0.01, "range": "0.29 eV, 247% of their mean size (0.28 eV without RPBE)", "signs": "too near zero to tell"}, "rates": {"about": "By transition-state theory, at kT/h over the highest in free energy of the top and the two sides, with no tunnelling, diffusion or count of equivalent paths. Where two fragments meet, a constant is per site, and is to be multiplied by both coverages. The adsorbate's atoms vibrate harmonically on a rigid slab, with imaginary modes and those under 50 cm⁻¹ raised to that, which understates the entropy of what is loosely bound.", "°C": [200, 300, 400], "forward": {"rev-vdW-DF2_zero_point_change_to_the_top_eV": -0.02, "rev-vdW-DF2_prefactor_over_the_top_at_300_°C_per_s": "2.8e+12", "log10_rate_constant_per_s": {"rev-vdW-DF2": [12.2, 12.3, 12.3], "r²SCAN+rVV10": [12.0, 12.1, 12.1], "optB88-vdW": [12.1, 12.2, 12.2], "RPBE": [12.1, 12.2, 12.2], "range": [0.2, 0.2, 0.2], "range_without_RPBE": [0.2, 0.2, 0.2]}}, "backward": {"rev-vdW-DF2_zero_point_change_to_the_top_eV": 0.08, "rev-vdW-DF2_prefactor_over_the_top_at_300_°C_per_s": "1.5e+13", "log10_rate_constant_per_s": {"rev-vdW-DF2": [10.3, 10.9, 11.2], "r²SCAN+rVV10": [8.4, 9.3, 9.9], "optB88-vdW": [11.5, 11.8, 12.0], "RPBE": [11.5, 11.9, 12.1], "range": [3.1, 2.6, 2.2], "range_without_RPBE": [3.1, 2.5, 2.1]}}, "from_the_gas": {"about": "Of an ideal gas that is trapped at every collision, and then either leaves or takes this step, on 15 sites a nm².", "collisions_per_site_and_s_at_10_Pa": [6500.0, 5900.0, 5400.0], "log10_chance_per_collision": {"rev-vdW-DF2": [0.0, 0.0, 0.0], "r²SCAN+rVV10": [0.0, 0.0, 0.0], "optB88-vdW": [0.0, 0.0, 0.0], "RPBE": [-9.2, -9.0, -8.8], "range": [9.2, 9.0, 8.8], "range_without_RPBE": [0.0, 0.0, 0.0]}}}, "in_rev-vdW-DF2": {"apart": {"Al(acac)(CH3)2*": "Al to 2 Al and 2 Ru; C to 1 Ru (×4); O to 2 Al and 1 Ru; O to 1 Al", "Al(acac)(CH3)*": "Al to 2 Al and 1 Ru; C to 1 Ru (×3); O to 1 Al (×2); C to 1 Al and 1 Ru; H to 1 Ru", "CH3*": "C to 1 Al and 2 Ru"}, "along_the_path": {"before": {"eV_against_the_top_on_the_structures_mesh": -0.03, "parting_Al1–C6_Å": 2.19, "bonded": "Al to 2 Al and 2 Ru; C to 1 Ru (×4); O to 2 Al and 1 Ru; O to 1 Al"}, "top": {"eV_against_the_top_on_the_structures_mesh": 0.0, "parting_Al1–C6_Å": 2.45, "bonded": "Al to 2 Al and 2 Ru; C to 1 Ru (×4); O to 2 Al and 1 Ru; O to 1 Al"}, "after": {"eV_against_the_top_on_the_structures_mesh": -0.14, "parting_Al1–C6_Å": 3.07, "bonded": "Al to 2 Al and 2 Ru; C to 2 Ru; H to 1 Ru; C to 1 Ru (×3); O to 2 Al and 1 Ru; O to 1 Al"}}, "at_the_top": {"bonds_to_the_slab_Å": {"Al1–Ru(s)": [2.54, 2.58], "Al1–Al(s)": [2.71, 3.06], "C6–Ru(s)": [2.23], "C14–Ru(s)": [2.11], "O15–Al(s)": [1.97, 2.2], "O15–Ru(s)": [2.21], "C16–Ru(s)": [2.19], "C18–Ru(s)": [2.31], "O23–Al(s)": [1.94]}, "own_bonds_Å": {"Al1–C2": 1.96, "Al1–C6": 2.45, "C10–C14": 1.51, "C14–O15": 1.41, "C14–C16": 1.49, "C16–C18": 1.43, "C18–C19": 1.5, "Al1–O23": 1.87, "C18–O23": 1.42}, "bader_charge_e": -0.95, "bader_charges_e": {"Al1": 2.1, "C2": -0.7, "C6": -0.39, "C10": 0.03, "C14": 0.36, "O15": -1.27, "C16": -0.12, "C18": 0.35, "C19": 0.04, "O23": -1.43}, "work_function_eV": {"clean": 4.91, "with_it": 4.47}, "d_band_centre_of_the_bonded_atoms_when_clean_eV": -0.83, "largest_move_of_a_slab_atom_Å": 0.21, "wavenumbers_cm-1": "90i 95 113 115 123 123 136 149 156 178 197 217 229 240 243 262 270 297 338 356 387 418 447 505 512 549 570 597 629 650 657 684 764 814 853 921 984 1002 1014 1097 1118 1169 1175 1195 1217 1338 1355 1376 1386 1393 1395 1404 1413 1416 1423 1442 2718 2887 2903 2904 2926 2965 2972 2977 2987 3002 3008 3025 3033", "structure_Å": "Al1 0.00 0.00 2.01; C2 -0.05 0.90 3.76; H3 -0.89 1.61 3.80; H4 0.88 1.46 3.93; H5 -0.18 0.18 4.58; C6 -2.07 -1.29 2.24; H7 -1.34 -1.84 2.87; H8 -2.92 -2.01 2.17; H9 -2.46 -0.45 2.83; C10 0.68 -4.41 3.06; H11 1.22 -4.77 3.95; H12 0.20 -3.45 3.31; H13 -0.10 -5.14 2.80; C14 1.65 -4.22 1.92; O15 2.11 -5.42 1.36; C16 2.76 -3.25 2.09; H17 3.62 -3.61 2.68; C18 2.52 -1.84 2.16; C19 3.25 -0.96 3.14; H20 4.30 -1.28 3.24; H21 2.75 -1.03 4.13; H22 3.23 0.10 2.84; O23 1.17 -1.46 1.96; Al(s) -1.45 1.78 -0.01; Al(s) 0.97 -1.58 0.04; Ru(s) 1.03 1.09 -0.08; Ru(s) -1.53 -0.76 0.14; Ru(s) 1.00 -4.18 -0.08; Al(s) 1.02 -6.81 0.04; Al(s) 3.53 -5.12 0.03; Ru(s) 3.45 -2.50 0.16"}}, "notes": ["Whatever has over nine atoms other than H is in a wider cell than the rest. Each energy is taken against its own cell's clean slab.", "No barrier was sought between the gas and its adsorbed state."], "run_times": ["a search for a fragment's poses with the learned potential PET-MAD (135 atoms): 1,121 s on 16 vCPUs (AMD EPYC).", "a search for a step's saddles with the learned potential PET-MAD, 2 runs (135 atoms): 1,484 to 1,676 s each on 16 vCPUs (AMD EPYC).", "rev-vdW-DF2 search for a saddle and its ends in our DFT code, with the learned potential PET-MAD choosing the steps, 3 runs (135 atoms): 421 to 2,654 s each on 16 vCPUs (AMD EPYC, Intel Xeon).", "rev-vdW-DF2 relaxation of a slab in our DFT code (112 atoms): 59 s on 16 vCPUs (Intel Xeon).", "rev-vdW-DF2 single point on a slab in our DFT code, with a search for lower electronic states, 3 runs (112 to 135 atoms): 43 to 1,385 s each on 16 vCPUs (AMD EPYC, Intel Xeon).", "r²SCAN+rVV10 single point on a slab in our DFT code, with a search for lower electronic states, 2 runs (112 to 135 atoms): 177 to 241 s each on 16 vCPUs (AMD EPYC).", "optB88-vdW single point on a slab in our DFT code, with a search for lower electronic states, 2 runs (112 to 135 atoms): 175 to 302 s each on 16 vCPUs (Intel Xeon).", "RPBE single point on a slab in our DFT code, with a search for lower electronic states, 2 runs (112 to 135 atoms): 62 to 69 s each on 16 vCPUs (AMD EPYC).", "searches for saddles and their ends with a learned potential, and not DFT (135 atoms): 28 s on one shared H100.", "rev-vdW-DF2 force constants of an adsorbate by finite differences in our DFT code, 4 runs (135 atoms): 774 to 990 s each on 16 vCPUs (AMD EPYC)."]}